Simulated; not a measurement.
{"film": "amorphous In–Ga–Zn oxide (In:Ga:Zn = 1:3:6)", "defect": "an oxygen vacancy", "series": "Oxygen vacancies in amorphous In–Ga–Zn oxide (In:Ga:Zn = 1:3:6), from site to site", "method": "Plane-wave PAW DFT in our DFT code, at the one k-point (¼, ¼, ¼) and at the film's own fixed lattice. r²SCAN found the structures, with the middle of a smooth cutoff at 330 eV in the searches and then at 540 eV. HSE06, DD-PBE0 and HISS are single points at those structures, at 510 eV. DD-PBE0 has 1/ε∞ = 0.288 of exact exchange, by the film's calculated ε∞, and HISS is a double range-separated hybrid. An even number of electrons was relaxed without spin, and then tested for a lower magnetic state in r²SCAN, but in the hybrids only at saddles with a narrow gap. \"HSE06, relaxed\" is no single point, but has each structure converged again in HSE06. At each charge DFT relaxed starting structures about the site, and for a full shell that stayed there a learned potential proposed more. The lowest form at the site was taken, which needn't be the lowest in the cell. Where hops were searched, it then settled, step by step, into any lower minimum that it reaches with its electrons kept, either over less than 0.2 eV or, if that minimum is no hop away, by a way no higher than its lowest hop. Values are for the settled form unless they say otherwise. A vacancy lies at that O site of the perfect film which is left over when all O are matched to those by the least movement, so it can move while trapped electrons stay on some of the same metals. An ionised one often settles at another site, and its main level then includes that move. Annealing, which wasn't done, would let an ionised one find lower sites and the glass close up further about it, and so raise its levels. A formation energy has the Fermi level at the conduction edge, counts O from ½O₂ and H from ½H₂ at rest, and has Kumagai and Oba's correction for a charge's images. A level (q/q′) is the Fermi level at which those charges tie. Levels are counted from the same method's conduction edge in the perfect cell, with its atoms at rest, so a negative one is in the gap and a positive one in the band. That edge is at Γ, from a 2×2×2 mesh. Electrons that spread over more than a quarter of the atoms are the band's, and give no value. Atoms' shares and charges, lengths and harmonic wavenumbers are r²SCAN's. A free energy adds the ideal gas and three modes for each atom that comes or goes, and no other change in the film's vibrations or edges. To see whether the glass itself had relaxed, each full shell's form was undone, with any missing O put back in the best of up to 25 holes. A form one hop away wasn't, and may include such a gain. It's the end of one of the lowest few hops, and others may end lower. In, Ga and Zn count as bonded to O within 2.65, 2.35 and 2.5 Å, and to H within 2.45, 2.2 and 2.25. A bond to O is broken or made if it passes that by 0.15 Å on both sides. Coordinates are in Å from the O, the vacant site, the H or the middle of two H.", "film's_making": "The film is modelled by 8 cubic, periodic and stoichiometric cells of 154 atoms, with no surface and no hydrogen of their own. A learned potential cooled each from a melt, at 10 K/ps from 1,900 to 700 K, at no pressure. r²SCAN relaxed the cells to zero pressure, though a cube keeps a shear stress of about 1 GPa, and aged them: it put a vacancy (neutral, and +2) or a proton at each O, or a hydride beside each metal atom, relaxed, undid that and relaxed again, and kept any form that was over 0.04 eV lower with no O–O or metal–metal bond. A wider search can still find lower ones. A sputtered or ALD film isn't made so, and its structure may differ.", "known_errors": "At 34 sites r²SCAN's search was repeated with twice the effort and another seed. Of their 60 forms, 49 kept their energy within 0.05 eV. Seven came out lower, by up to 0.4 eV (about 30% of r²SCAN's gap), and four higher, by up to 0.75. Forms in five compositions were relaxed again in cells eight times as large, in r²SCAN at the lower cutoff and with no new search. Some bare vacancies then gave their electrons to the band, and fell by 0.4 to 1.5 eV (30% of r²SCAN's gap or more), so the small cell can hold forms that a film wouldn't. They were all three neutral ones whose filled level lay within 0.3 eV of the conduction edge, three of 13 from there to 0.7, and seven of nine at +1 within 0.6, but none of 13 deeper forms. With electrons kept at the defect, 39 levels moved by 0.05 eV (root mean square; 4% of that gap), and 81 formation energies by 0.06, but 20 others, in which more than five atoms move over 0.5 Å, by 0.18 (15%). At the same structures, 16 r²SCAN levels differed in VASP by 0.04 eV, and 40 formation energies by 0.07 (root mean squares; 3 and 5% of the gap). From each method's conduction edge, 29 levels lay on average 0.57 eV higher in r²SCAN than in the RPA with G₀W₀'s edge, and 0.40 higher in HSE06 (19 and 14% of G₀W₀'s gap). DD-PBE0's and HISS's differed from the RPA's by 2 and 5% of it (root mean squares), though their gaps are 17% wider. Where the ionised vacancy barely stays at its site, how far it settles depends on the search. ", "lab_check": "We found no measured thermodynamic level or formation energy of this defect in an amorphous film, so those and their trends with composition are unchecked. In crystalline ZnO, each method makes the vacancy deep, with no stable +1 charge, as is observed. Its filled level's depth there was 32% (1.0 eV) less than its absorption peak's energy in HSE06, which misses our bar of 0.8 eV, and 9 to 11% less in DD-PBE0 and HISS. With no bar set, 53 neutral vacancies' filled levels in amorphous InGaZnO₄ were compared with the mean optical depths of states in two sorts of transistor, which were put down to vacancies only by comparison with DFT. On average HSE06's were 17 and 31% too shallow, DD-PBE0's 36 and 13% too deep, and HISS's within 15%. HSE06's gap of amorphous InGaZnO₄ is 21% under measured ones, and DD-PBE0's and HISS's are 8 to 9% over.", "cell": {"atoms": "In7 Ga21 Zn42 O84", "side_Å": 12.48, "film's_density_g/cm³": 5.44}, "site": "cell 8, site 78 (GaZn3), an O that was chosen at random, apart from its cell's others", "that_O_in_the_perfect_film": {"its_metals_(and_how_many_O_each_has)": "Ga at 1.85 Å (4 O), Zn at 2.00 Å (4 O), Zn at 2.03 Å (4 O), Zn at 2.06 Å (5 O)", "Bader_charge_e": -1.31, "electron's_potential_energy_over_the_mean_at_O_eV": -0.0, "atoms_within_3.5_Å_xyz": "O 0.00 0.00 0.00; Ga 1.25 0.12 -1.37; Zn -1.92 -0.07 0.56; Zn 0.27 1.55 1.28; Zn 0.12 -2.04 0.21; O 1.43 -1.73 -1.54; O -1.71 1.67 1.49; O 0.88 2.76 -0.07; O 1.45 -1.94 1.63; O -1.82 -1.77 1.63; O 0.59 0.76 -2.99; O -1.67 1.99 -1.79; O 2.99 0.65 -1.04; O 1.35 1.03 2.81; Ga 1.29 -0.82 3.10"}, "cell's_gap_eV": {"r²SCAN": 1.4, "HSE06": 2.58, "DD-PBE0": 3.66, "HISS": 3.5, "HSE06, relaxed": 2.62}, "calculated_static_permittivity_in_the_correction": 11.7, "charges": [{"charge": "+2", "starting_structures": "28, of which 1 went to another place or bonding", "film's_change": {"furthest_move": "O by 1.01 Å", "move_over_0.5_Å": "6 O, 2 Zn and 1 Ga", "bonds_broken": "1 In–O and 3 Zn–O", "bonds_made": "1 In–O, 1 Ga–O and 4 Zn–O"}, "atoms_within_3.5_Å_xyz": "O 1.39 -1.10 -0.75; Ga 1.43 0.69 -1.22; Zn 0.01 -2.11 0.39; O 0.83 2.24 -0.10; Zn 0.10 1.96 1.80; Zn -2.51 -0.04 1.13; O -1.80 1.63 1.54; O -1.69 -1.72 1.62; O -1.70 1.90 -1.69; O 1.27 -2.10 1.86; O 0.60 0.81 -2.91; O 1.42 0.96 2.87; Ga -0.53 3.22 -1.03; O -1.09 -3.23 -0.58; Ga -1.26 0.74 -3.14", "formation_energy_eV": {"r²SCAN": 4.04, "HSE06": 4.42, "DD-PBE0": 5.38, "HISS": 5.52, "HSE06, relaxed": 4.44}, "of_which_the_images'_correction_in_r²SCAN_eV": 0.44, "a_lower_form_one_hop_away": {"hop": "the vacancy moves", "barrier_in_r²SCAN_eV": 0.87, "formation_energy_eV": {"r²SCAN": 3.23, "HSE06": 3.49, "DD-PBE0": 4.41, "HISS": 4.42, "HSE06, relaxed": 3.52}}}, {"charge": "+1", "starting_structures": "6, of which 6 gave electrons to the conduction band", "no_form": "r²SCAN found none here, and the hybrids weren't tried."}, {"charge": "0", "starting_structures": "35, of which 6 gave electrons to the conduction band", "trapped_electrons": {"of_the_highest_filled_level": "Ga with 3 O has 19% (and gains 0.63 e), Zn with 3 O has 17% (and gains 0.44 e), Zn with 3 O has 6% (and gains 0.14 e)", "closest_of_those_metals": "Ga–Zn at 2.53 Å, against 3.16 in the perfect film"}, "film's_change": {"furthest_move": "Zn by 0.42 Å", "bonds_broken": "1 Zn–O"}, "atoms_within_3.5_Å_xyz": "Ga 1.13 0.16 -1.13; Zn 0.30 1.27 0.98; Zn -1.96 -0.10 0.67; Zn 0.09 -2.34 0.28; O 1.27 -1.71 -1.25; O -1.67 1.63 1.46; O -1.66 -1.85 1.52; O 1.37 -2.01 1.70; O 0.81 2.88 0.04; O 0.59 0.69 -2.91; O -1.67 2.01 -1.77; O 1.30 1.03 2.75; O 2.99 0.56 -1.06; Ga 1.26 -0.81 3.09", "trapped_electrons'_Kohn–Sham_level_eV": {"r²SCAN": -0.83, "HSE06": -1.5, "DD-PBE0": -2.45, "HISS": -2.03, "HSE06, relaxed": -1.58}, "formation_energy_eV": {"r²SCAN": 4.24, "HSE06": 4.13, "DD-PBE0": 4.23, "HISS": 4.64, "HSE06, relaxed": 4.1}, "a_lower_form_one_hop_away": {"hop": "the vacancy moves", "barrier_in_r²SCAN_eV": 2.08, "formation_energy_eV": {"r²SCAN": 3.29, "HSE06": 3.13, "DD-PBE0": 3.22, "HISS": 3.65, "HSE06, relaxed": 3.13}}}], "level_(+2/0)_from_the_conduction_edge_eV": {"r²SCAN": 0.1, "HSE06": -0.15, "DD-PBE0": -0.58, "HISS": -0.44, "HSE06, relaxed": -0.17}, "that_level_with_the_lower_forms_one_hop_away_eV": {"r²SCAN": 0.03, "HSE06": -0.18, "DD-PBE0": -0.6, "HISS": -0.38, "HSE06, relaxed": -0.2}, "stable_charge_at_the_conduction_edge,_before_any_hop": {"r²SCAN": "+2", "HSE06": "0", "DD-PBE0": "0", "HISS": "0", "HSE06, relaxed": "0"}, "those_methods_agree_on_it": false, "note_on_the_runs": "A run of rough relaxations has up to four, with the time of all and the steps of the longest.", "run_times": ["rough r²SCAN relaxations of a search, in our DFT code, 28 runs (153 to 154 atoms): 39 to 385 s each on 8 vCPUs (AMD EPYC, Intel Xeon).", "relaxations with a learned potential, and not DFT, 2 runs (153 atoms): 3 to 5 s each on one shared H100.", "r²SCAN relaxation and single point, in our DFT code, 3 runs (153 to 154 atoms): 148 to 152 s each on 8 vCPUs (AMD EPYC).", "single points in HSE06, DD-PBE0, HISS, with the search for lower states, in our DFT code, 3 runs (153 to 154 atoms): 34 s each on one H200.", "HSE06 relaxation and single point, in our DFT code, 3 runs (153 to 154 atoms): 18 to 21 s each on one H200.", "rough r²SCAN relaxations of a search, in our DFT code, 3 runs (153 atoms): 259 to 665 s each on 4 vCPUs (AMD EPYC, Intel Xeon).", "the molecule O₂ in each method, in our DFT code (2 atoms): 270 s on 8 vCPUs (AMD EPYC).", "r²SCAN force constants by finite differences, in our DFT code (154 atoms): 156 s on 8 vCPUs (AMD EPYC).", "r²SCAN relaxation and single point, in our DFT code (154 atoms): 11 s on one H200.", "single points in r²SCAN, HSE06, DD-PBE0, HISS, with the search for lower states, in our DFT code (154 atoms): 93 s on one H200.", "single points in HSE06, with the search for lower states, in our DFT code (154 atoms): 31 s on one H200."]}